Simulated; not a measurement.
{"formula": "Ni2NbAl", "space_group": "Fm-3m", "property": "relaxed structure and ground state", "method": {"name": "RPBE", "program": "dft", "in_general": "The crystal is relaxed with density functional theory in a plane-wave PAW code, using RPBE, a GGA functional, with spin. DFT starts from a learned potential's guess (PET-MAD or PET-OMat) where that lies near the starting structure, and from the starting structure too where the guess goes far. A few collinear magnetic orders are tried wherever a moment survives, and the relaxation keeps the starting symmetry unless such an order lowers it. All this is at 0 K, for perfectly ordered crystals, without zero-point energy, spin–orbit coupling, a Hubbard U or long-range dispersion forces."}, "structure": {"cell": {"a": 6.036}, "sites": [["Ni", "8c", 0.25, 0.25, 0.25], ["Nb", "4a", 0, 0, 0], ["Al", "4b", 0.5, 0.5, 0.5]], "relaxed_in": "RPBE", "starting_structure": "a calculated one from the Materials Project", "before_relaxation": {"space_group": "Fm-3m", "cell": {"a": 5.961}, "sites": [["Ni", "8c", 0.25, 0.25, 0.25], ["Nb", "4a", 0, 0, 0], ["Al", "4b", 0.5, 0.5, 0.5]]}}, "values": {"volume_Å3_per_atom": 13.74, "density_g_per_cm3": 7.17, "formation_energy_eV_per_atom": -0.434, "band_gap_eV": 0.0, "magnetic_order": "none"}, "notes_on_the_results": {"notes": ["Relaxed Ni₂NbAl: space group Fm-3m, 4 atoms in the primitive cell, 13.74 Å³ per atom, 7.17 g/cm³", "Neighbours: Ni has 4 Al at 2.61 Å, 4 Nb at 2.61 Å and 6 Ni at 3.02 Å. Nb has 8 Ni at 2.61 Å and 6 Al at 3.02 Å. Al has 8 Ni at 2.61 Å and 6 Nb at 3.02 Å.", "Formation energy: −0.434 eV per atom, from ferromagnetic fcc Ni (space group Fm-3m), bcc Nb (space group Im-3m) and fcc Al (space group Fm-3m).", "Magnetism: no moments. No lower state came from starting with parallel or opposed spins.", "Band gap (RPBE): none, so it is a metal. The density of states at the Fermi level, averaged over about 0.1 eV, is 0.61 per eV per atom."]}, "run_times": {"this_calculation": ["RPBE single point, 15 runs: from 3 s (4 atoms, 8×8×8 k-mesh, spin-polarised, light settings) to 7 s (8 atoms, 256 k-points, spin-polarised, light settings) on 4 vCPUs (AMD EPYC), summing to 68 s.", "RPBE relaxation, 2 runs (4 atoms): 5 s (9×9×9 k-mesh, 5 steps) and 7 s (16×16×16 k-mesh, 4 steps) on 4 vCPUs (AMD EPYC).", "RPBE single point with band energies (4 atoms, 9×9×9 k-mesh, bands at 132 k-points): 4 s on 4 vCPUs (AMD EPYC).", "Together these used 5.6 vCPU-minutes."]}}